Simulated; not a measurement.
{"material": "amorphous Hf₇₃Si₂₇ oxide", "nominal_atomic_percent": {"Hf": 24.33, "O": 66.67, "Si": 9.0}, "how_its_cells_were_made": "The learned potential PET-MAD-S 1.6 cooled 6 melts of about 100 atoms (starting temperature 4200 to 4500 K) at 93 to 98 K/ps, with its pressure corrected to DFT's, to 45% of their starting temperature, and then to 300 K in a few ps. VASP, in r²SCAN+rVV10 without spin, then relaxed each glass's atoms and volume at 0 K. Springs kept the hot anions from pairing. So fast a quench leaves more disorder than a real glass has, and the composition may really crystallise or unmix.", "cell": "Number 2 of 6. One cell's values scatter about the glass's.", "atoms_in_the_cell": {"Hf": 24, "O": 66, "Si": 9}, "structure": {"method": "A learned potential's quench, last relaxed in r²SCAN+rVV10 by our DFT code.", "cubic_cell_side_angstrom": 10.897, "positions_angstrom": {"Hf": [[5.91, 3.03, 1.51], [5.62, 7.48, 0.62], [2.93, 3.55, 5.88], [3.3, 5.12, 0.96], [9.43, 0.72, 7.77], [6.8, 1.4, 9.48], [10.74, 7.57, 2.91], [8.38, 5.19, 3.18], [9.53, 9.87, 0.15], [4.48, 9.77, 8.69], [0.02, 8.46, 8.68], [9.18, 5.69, 10.62], [4.97, 5.92, 3.64], [0.65, 3.4, 9.43], [3.23, 1.55, 0.04], [7.7, 8.68, 2.86], [6.76, 5.79, 6.48], [3.28, 6.76, 6.81], [2.25, 9.04, 0.77], [9.07, 8.08, 5.83], [5.71, 10.75, 1.21], [7.47, 8.99, 8.57], [1.65, 0.44, 8.2], [10.33, 2.11, 4.32]], "O": [[0.42, 8.9, 10.8], [8.81, 5.56, 6.08], [4.28, 8.1, 7.73], [4.37, 9.19, 0.86], [10.76, 10.48, 9.06], [1.96, 0.17, 1.12], [1.54, 8.39, 2.44], [0.65, 1.53, 2.91], [1.77, 4.77, 2.19], [6.38, 3.49, 10.13], [8.21, 10.76, 9.66], [8.77, 7.26, 3.96], [1.29, 2.42, 0.4], [8.03, 2.05, 8.11], [9.99, 3.95, 10.49], [9.12, 9.54, 7.3], [5.93, 5.2, 8.16], [6.59, 10.48, 3.09], [3.53, 10.72, 7.1], [4.45, 1.23, 1.71], [1.21, 3.56, 4.65], [10.1, 1.1, 6.0], [6.96, 1.34, 0.65], [10.31, 7.12, 7.21], [7.11, 9.08, 0.95], [2.93, 4.81, 7.27], [10.81, 8.72, 4.78], [6.72, 1.01, 5.43], [8.04, 9.6, 4.77], [6.75, 5.22, 4.44], [7.32, 7.68, 6.91], [4.66, 4.38, 2.46], [4.93, 0.55, 10.1], [6.48, 7.11, 2.56], [0.06, 4.53, 7.76], [4.23, 0.92, 4.65], [2.63, 10.14, 9.57], [3.03, 5.21, 4.5], [6.16, 2.38, 3.39], [7.44, 4.31, 1.72], [0.42, 6.04, 4.03], [0.11, 1.84, 8.36], [2.47, 7.06, 0.08], [1.01, 9.52, 7.06], [4.99, 6.49, 5.67], [4.9, 3.16, 5.68], [0.02, 6.55, 9.92], [5.87, 8.48, 9.67], [9.42, 3.76, 3.88], [10.21, 0.68, 0.78], [9.58, 6.26, 1.7], [2.53, 2.02, 9.07], [2.24, 7.74, 5.5], [6.27, 10.59, 8.09], [9.5, 9.06, 2.06], [4.04, 3.31, 0.34], [2.14, 10.29, 4.83], [2.06, 4.83, 10.02], [7.14, 6.11, 10.56], [4.12, 6.77, 1.97], [4.81, 5.77, 10.5], [2.18, 1.64, 6.27], [8.79, 1.0, 3.63], [8.67, 5.57, 8.61], [1.85, 7.22, 8.42], [9.03, 8.27, 9.69]], "Si": [[7.58, 0.23, 4.29], [1.53, 4.91, 3.77], [1.33, 9.06, 5.52], [3.09, 0.41, 5.64], [9.76, 5.54, 7.43], [0.7, 1.23, 1.36], [6.11, 5.05, 9.76], [5.52, 1.95, 4.78], [1.63, 6.37, 9.78]]}}, "density": {"method": "The volume that VASP's r²SCAN+rVV10 gave after the learned potential's quench.", "known_error": "It was 4% from the measured density (root mean square) in 45 oxide glasses and dense films.", "g_per_cm3": 7.18}, "thermal_conductivity": {"method": "Calculated by the harmonic theory of Allen and Feldman, in r²SCAN+rVV10 without spin, by our plane-wave PAW DFT code. That relaxed the cell's atoms again at its volume, to 0.003 eV/Å, and found its force constants by perturbation theory, at 500 eV and Γ. They were interpolated to 4×4×4 wavevectors, with the long-ranged forces of the Born charges. A mode's diffusivity sums its couplings to the others by the heat flux, and we gave that sum's delta function a Gaussian's standard deviation of 1.2 meV, which is four spacings of the lower half of the modes. The modes have Bose–Einstein statistics, and the structure is frozen at every temperature. Anharmonicity, the long free paths of sound waves, any electrons' heat and a film's interfaces are left out.", "known_error": "It usually reads low, and it failed its check on films. For about 55 bulk oxide glasses at room temperature, it gave a median 0.8 of the measured value, and 0.65 to 1.1 for eight in ten. About a quarter of those were measured as diffusivities, which we multiplied by our own heat capacities. For 19 oxide and nitride films the median was 0.8 too, but that range was 0.5 to 1.6, and it predicted the changes between one laboratory's films no better than assuming none. In–Zn and In–Ga–Zn oxides read 0.45 to 0.75, and no oxide of Hf or Zr could be checked. Other temperatures are nearly unchecked, and the cold values can be much lower still, as Si₃N₄'s was at 100 K.", "at_300_k_w_per_m_k": 0.654, "along_x_y_and_z_at_300_k_w_per_m_k": [0.675, 0.66, 0.628], "by_temperature_w_per_m_k": {"100 K": 0.34, "150 K": 0.455, "200 K": 0.542, "250 K": 0.606, "300 K": 0.654, "400 K": 0.717, "500 K": 0.754, "600 K": 0.777}}, "dielectric_response": {"method": "Perturbation theory in r²SCAN+rVV10 by our DFT code, on a shifted 2×2×2 mesh, with the ions' part from the harmonic modes at Γ. One soft mode can dominate that part in a cell.", "known_error": "These weren't themselves checked against measurements. In 356 oxide cells both constants were a median 2% above those of a method in VASP, whose static constant erred by about 25% against measured oxides. That one was 1.6 to 1.8 times too high for five of nine films with much La or Zr, and only 0.4 to 0.6 of the four highest measured constants, those of Nb₂O₅, SrTa₂O₆, LaLuO₃ and a bismuth borate.", "electronic_dielectric_constant": 3.6, "static_dielectric_constant": 13.1, "mean_born_charges_e": {"Hf": 4.78, "O": -2.21, "Si": 3.44}}, "run_times": ["r²SCAN+rVV10 relaxation, perturbation theory with a field and Allen–Feldman sums in our DFT code (99 atoms): 729 s on 16 vCPUs (AMD EPYC)."]}